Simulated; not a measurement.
{"formula": "NbMnGe", "space_group": "I4/mmm", "property": "relaxed structure and formation energy", "method": {"name": "r²SCAN", "program": "dft", "known_error": "On magnetic metals in our tests, it missed measured formation enthalpies by 0.08 eV per atom and volumes by 2% on average. Its competing phases and elements may have used any of our builds. Put on one zero, their energies agreed within 0.13 meV per atom in nine of ten, but about one magnetic run in fifty ended in another state."}, "notes": ["A learned potential took the relaxation's first steps, and DFT finished it. No distortion of lower symmetry was looked for, except any that an order of spins or orbitals brings, so the crystal may be unstable against one.", "The hull is built from a list of measured and predicted phases of these elements, in the same method. Most of those were relaxed by a learned potential and then loosely by DFT, which in a few left the potential's cell as it was.", "In our tests the cohesive energies of 22 transition metals missed by 0.4 eV per atom on average, and a compound carries its elements' errors in proportion.", "The states at the Fermi level are averaged over about 0.1 eV.", "The formation energy is relative to bcc Nb, antiferromagnetic δ-Mn (lower in r²SCAN than its usual form) and diamond Ge.", "r²SCAN can give a metal moments that are too large, or that the real one lacks, and can choose the wrong order."], "values": {"formation_energy_eV_per_atom": -0.385, "energy_above_hull_meV_per_atom": 48, "cohesive_energy_eV_per_atom": 4.9, "band_gap_eV": 0.0, "states_at_fermi_level_per_eV_per_atom": 0.4, "unenhanced_sommerfeld_coefficient_mJ_per_K2_per_mol_of_atoms": 0.94, "density_g_per_cm3": 8.1, "volume_Å3_per_atom": 15.07, "magnetic_order": "ferromagnetic", "kind_of_order_is_decided_in_this_method": true, "net_moment_μB_per_formula_unit": 2.57, "dimensions_of_bonding": 3, "is_polar": false, "nearest_neighbours_Å": {"Mn–Ge": 2.52, "Nb–Ge": 2.65}, "neighbours": {"Nb": "5 Ge (4 at 2.65 and 1 at 2.70 Å), 4 Mn at 3.00 Å and 4 Nb at 3.29 Å", "Mn": "4 Ge at 2.52 Å, 4 Mn at 2.57 Å and 4 Nb at 3.00 Å [cuboctahedron]", "Ge": "4 Mn at 2.52 Å and 5 Nb (4 at 2.65 and 1 at 2.70 Å)"}, "shortest_distances_of_other_pairs_Å": {"Ge–Ge": 3.48}, "lowest_mixture_of_other_formulas": [{"formula": "Nb5Ge3", "space_group": "I4/mcm", "share_of_atoms": 0.533, "formation_energy_eV_per_atom": -0.555, "structure_is_from": "Alexandria"}, {"formula": "Mn5Ge2", "space_group": "Ibam", "share_of_atoms": 0.467, "formation_energy_eV_per_atom": -0.169, "structure_is_from": "the Materials Project"}], "energy_above_that_mixture_meV_per_atom": -10}, "measured": ["Measured on MnNbGe (P-62m): volume 14.94 Å³/atom (diffraction)."], "structure": {"cell": {"a": 3.641, "c": 13.648}, "sites": [["Nb", "4e", 0, 0, 0.1749], ["Mn", "4c", 0, 0.5, 0], ["Ge", "4e", 0, 0, 0.3726]], "relaxed_in": "r²SCAN", "before_relaxation": {"source": "a calculated one from the Alexandria database", "space_group": "I4/mmm", "cell": {"a": 3.67, "c": 13.486}, "sites": [["Nb", "4e", 0, 0, 0.1721], ["Mn", "4c", 0, 0.5, 0], ["Ge", "4e", 0, 0, 0.3735]]}}, "notes_on_the_results": {"notes": ["The crystal lies 48 meV per atom above another structure of this formula, in space group P-62m. That structure has a formation energy of −0.433 eV per atom and 15.4 Å³ per atom, and is listed with 18 atoms in its primitive cell. On its own mesh of k-points, that structure's gap is zero in r²SCAN."]}, "run_times": {"relaxation_and_ground_state": ["The learned potential PET-OMat, first guess at the structure, which DFT may not use (6 atoms): 10 s on 4 vCPUs (AMD EPYC).", "r²SCAN single point, 15 runs: from 11 s (6 atoms, 512 k-points, light settings) to 38 s (12 atoms, 200 k-points, spin-polarised, light settings) on 4 vCPUs (Intel Xeon), summing to 5.5 min.", "r²SCAN single point, 11 runs (spin-polarised): from 10 s (12 atoms, 576 k-points) to 45 s (24 atoms, 288 k-points) on 16 vCPUs, summing to 4.3 min.", "r²SCAN relaxation, 7 runs (spin-polarised): from 14 s (6 atoms, 400 k-points, 7 steps) to 96 s (24 atoms, 5×5×5 k-mesh, 6 steps) on 16 vCPUs (Intel Xeon), summing to 3.8 min.", "r²SCAN single point with band energies (6 atoms, 1,152 k-points, bands at 223 k-points, spin-polarised): 16 s on 16 vCPUs (Intel Xeon).", "Together these used 2.6 vCPU-hours."]}}